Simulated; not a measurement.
{"material": "amorphous Ta₇₈Bi₂₂ oxide", "family": "optical oxide films and glasses", "design": {"base": "Ta", "second": "Bi", "second_percent": 22, "third": null, "third_percent": 0, "fourth": null, "fourth_percent": 0}, "nominal_atomic_percent": {"Bi": 6.71, "O": 69.51, "Ta": 23.78}, "method": "One cell of this glass, which learned potentials quenched from the melt and DFT then relaxed. One cell's values scatter about the glass's. Springs kept the hot anions from pairing. So fast a quench leaves more disorder than a real glass has, and the composition may really crystallise or unmix. VASP then calculated the cells in r²SCAN+rVV10 at one k-point, without spin. A cell counts as relaxed if no force is over 0.15 eV/Å. A learned potential proposes how the ions follow a strain or a field, and directions in which it slides are pinned. That can leave one cell's modulus a fifth too high. The moduli are Voigt's averages, an upper bound. Neighbours are counted within 1.32 times the cation's usual distance to its three nearest anions, and their means are over the cations. The mean bond length averages each kind of bond's median. The formation energy is from the elements' crystals and molecules, whose runs had their own cutoff and k-meshes, with no correction. The electrons' responses are plain r²SCAN's. The spectrum is of independent electrons on a finer mesh, with the empty bands raised by HSE06's shift. Tauc's line is fitted where α is 30,000 to 200,000 per cm, and no gap is given where it ends well below the cells' lowest transitions. The index is at 633 nm, from ε∞ in a finite field, with that spectrum's dispersion.", "check_against_measurements": {"summary": "Against measurements on dense films and bulk glasses of oxides and oxynitrides, this method's mean error, and its root-mean-square error in a change, were: density 1% low and 5% (45 cases); Young's modulus 18% low and 21% (29 cases); index 1% high and 3% (34 cases); dielectric constant κ 3% low and 37% (76 cases); Tauc gap 13% low and 23% (31 cases, and 1 with no value). Over amorphous materials of all sorts, they were 1% high and 2% for 50 bond lengths, and 1% high and 13% for 53 coordination numbers. No formation energy or thermal conductivity was compared.", "properties": {"density": {"bar": "met", "least_change_taken_as_resolved": "12%"}, "Young's modulus": {"bar": "missed, with an error in a change of 21% (23% among films), against a bar of 11% and 64% for predicting no change", "least_change_taken_as_resolved": "26%"}, "refractive index": {"bar": "missed, with an error in a change of 4.1% among films, against a bar of 3.5% and 19% for predicting no change", "least_change_taken_as_resolved": "7%"}, "dielectric constant κ": {"bar": "missed, with an error in a change of 37% (45% among films), against a bar of 15% and 90% for predicting no change", "least_change_taken_as_resolved": "57%"}, "Tauc gap": {"bar": "missed, with an error in a change of 23%, against a bar of 9% and 39% for predicting no change", "least_change_taken_as_resolved": "26%"}, "mean bond length": {"bar": "missed, with an error in a change of 2.7% among films, against a bar of 2% and 22% for predicting no change", "least_change_taken_as_resolved": "4%"}, "mean coordination number": {"bar": "missed, with an error in a change of 13% (15% among films), against a bar of 10% and 69% for predicting no change", "least_change_taken_as_resolved": "17%"}}}, "atoms_in_the_cell": {"Bi": 7, "O": 68, "Ta": 23}, "density_g_per_cm3": 7.918, "youngs_modulus_gpa": 84.043, "mean_coordination": 5.767, "mean_bond_length_angstrom": 2.054, "formation_energy_ev_per_atom": -2.76, "bulk_modulus_gpa": 64.243, "shear_modulus_gpa": 32.779, "failures": [], "structure_from_the_learned_potential": {"cubic_cell_side_angstrom": 11.256, "positions_angstrom": {"Bi": [[6.307, 6.027, 10.515], [5.916, 8.935, 1.954], [2.272, 0.701, 6.559], [8.814, 9.27, 4.691], [3.447, 3.355, 10.63], [1.196, 0.814, 2.604], [5.63, 1.607, 7.991]], "O": [[2.096, 8.282, 4.588], [2.607, 4.648, 1.063], [0.99, 7.836, 1.862], [8.866, 9.63, 11.014], [6.546, 6.307, 5.331], [6.483, 1.625, 1.592], [11.038, 3.473, 5.285], [8.833, 0.149, 2.15], [8.793, 4.777, 1.745], [7.537, 3.06, 9.313], [4.001, 1.801, 5.777], [1.812, 7.495, 8.123], [2.293, 4.325, 6.549], [3.952, 0.283, 7.841], [4.23, 3.25, 8.298], [4.021, 8.574, 8.827], [5.985, 4.006, 0.118], [3.075, 2.545, 3.292], [7.404, 7.941, 8.923], [3.144, 5.531, 9.161], [6.201, 2.362, 4.045], [8.285, 0.817, 4.975], [0.027, 9.438, 6.874], [9.007, 2.889, 6.811], [1.129, 0.646, 8.732], [11.043, 4.864, 7.828], [3.636, 6.546, 6.191], [11.082, 4.365, 0.532], [1.463, 3.548, 9.673], [0.954, 6.598, 10.378], [4.979, 4.29, 5.861], [4.387, 6.896, 10.988], [6.104, 9.403, 11.065], [8.665, 7.797, 6.211], [11.119, 0.905, 4.201], [2.359, 11.11, 4.376], [7.668, 0.436, 10.56], [10.192, 6.391, 3.251], [5.871, 8.345, 6.795], [10.781, 8.894, 4.082], [2.742, 9.659, 6.69], [11.136, 9.233, 9.544], [0.595, 3.101, 2.601], [0.369, 6.759, 5.759], [6.621, 10.628, 3.292], [10.51, 0.712, 6.788], [4.102, 4.824, 3.573], [9.47, 5.33, 9.798], [9.978, 7.391, 0.594], [8.729, 2.345, 0.496], [4.829, 10.218, 5.462], [9.164, 2.539, 3.318], [3.995, 9.992, 2.498], [8.801, 10.255, 8.284], [6.139, 10.518, 8.417], [11.066, 10.219, 0.884], [4.636, 7.817, 3.809], [1.463, 5.544, 3.838], [5.594, 5.89, 7.992], [8.122, 8.108, 3.021], [2.187, 1.658, 11.232], [8.133, 5.375, 7.594], [10.932, 1.534, 0.786], [2.132, 8.748, 10.965], [10.42, 2.997, 9.46], [7.075, 6.815, 1.084], [5.316, 1.61, 10.113], [10.283, 0.515, 9.882]], "Ta": [[6.777, 2.301, 11.107], [9.914, 3.243, 1.703], [9.886, 1.797, 5.348], [8.968, 3.858, 8.415], [0.022, 4.976, 10.048], [1.39, 8.259, 6.55], [9.358, 0.16, 0.338], [4.794, 6.235, 4.78], [4.711, 9.661, 7.424], [10.566, 10.645, 8.276], [8.842, 6.704, 1.871], [4.012, 4.997, 7.575], [2.174, 4.189, 2.743], [0.589, 4.871, 6.173], [0.619, 1.78, 10.158], [0.519, 7.383, 3.554], [4.568, 2.996, 4.529], [7.264, 6.995, 7.128], [7.38, 9.699, 9.765], [7.429, 1.004, 3.204], [2.936, 7.421, 9.894], [0.227, 8.601, 0.045], [3.542, 9.636, 4.236]]}}, "structure_relaxed_by_dft": {"cubic_cell_side_angstrom": 11.207, "positions_angstrom": {"Bi": [[6.324, 5.981, 10.398], [5.851, 8.832, 1.895], [2.235, 0.716, 6.524], [8.727, 9.265, 4.651], [3.475, 3.35, 10.576], [1.219, 0.797, 2.527], [5.627, 1.602, 7.936]], "O": [[2.076, 8.258, 4.558], [2.591, 4.669, 1.055], [1.012, 7.77, 1.868], [8.809, 9.565, 11.009], [6.555, 6.273, 5.287], [6.44, 1.602, 1.588], [11.015, 3.422, 5.24], [8.802, 0.118, 2.185], [8.709, 4.738, 1.707], [7.501, 3.042, 9.271], [3.974, 1.832, 5.774], [1.824, 7.457, 8.134], [2.282, 4.279, 6.531], [3.929, 0.291, 7.819], [4.21, 3.245, 8.284], [4.026, 8.548, 8.793], [5.93, 3.975, 0.125], [3.082, 2.548, 3.253], [7.346, 7.894, 8.893], [3.13, 5.494, 9.172], [6.192, 2.34, 4.061], [8.244, 0.755, 4.956], [0.057, 9.391, 6.846], [8.967, 2.874, 6.749], [1.133, 0.626, 8.689], [11.002, 4.822, 7.77], [3.564, 6.55, 6.185], [11.026, 4.367, 0.528], [1.459, 3.523, 9.625], [0.974, 6.599, 10.367], [4.946, 4.313, 5.846], [4.424, 6.874, 10.95], [6.035, 9.395, 10.994], [8.655, 7.789, 6.205], [11.05, 0.868, 4.136], [2.337, 11.089, 4.371], [7.645, 0.43, 10.499], [10.134, 6.329, 3.241], [5.824, 8.294, 6.719], [10.702, 8.873, 4.022], [2.753, 9.618, 6.649], [11.116, 9.198, 9.526], [0.59, 3.097, 2.584], [0.338, 6.752, 5.751], [6.554, 10.535, 3.258], [10.481, 0.708, 6.755], [4.078, 4.839, 3.568], [9.438, 5.315, 9.742], [9.956, 7.347, 0.6], [8.703, 2.302, 0.499], [4.823, 10.233, 5.433], [9.101, 2.535, 3.325], [3.932, 9.958, 2.461], [8.778, 10.193, 8.261], [6.15, 10.502, 8.343], [11.044, 10.195, 0.914], [4.622, 7.819, 3.832], [1.427, 5.494, 3.901], [5.557, 5.885, 7.954], [8.039, 8.057, 2.999], [2.178, 1.645, 0.009], [8.085, 5.349, 7.562], [10.893, 1.539, 0.812], [2.168, 8.748, 10.96], [10.363, 2.977, 9.437], [7.049, 6.812, 1.02], [5.273, 1.591, 10.075], [10.253, 0.496, 9.869]], "Ta": [[6.751, 2.279, 11.05], [9.877, 3.234, 1.712], [9.845, 1.766, 5.287], [8.943, 3.836, 8.357], [0.043, 4.969, 9.992], [1.42, 8.2, 6.54], [9.32, 0.155, 0.366], [4.777, 6.232, 4.795], [4.701, 9.641, 7.384], [10.547, 10.593, 8.244], [8.791, 6.666, 1.859], [3.967, 4.988, 7.555], [2.172, 4.193, 2.734], [0.596, 4.845, 6.095], [0.625, 1.763, 10.122], [0.492, 7.354, 3.564], [4.556, 3.003, 4.505], [7.24, 6.979, 7.08], [7.355, 9.67, 9.73], [7.363, 0.965, 3.191], [2.946, 7.409, 9.884], [0.256, 8.559, 0.073], [3.531, 9.617, 4.213]]}}, "run_times": ["melt and quench on the learned potential PET-MAD-S 1.6 (with VASP's single points, to correct its pressure), 6 runs (98 to 99 atoms): 6,907 to 9,435 s each on 4 vCPUs (AMD EPYC).", "r²SCAN+rVV10 relaxation in VASP, 6 runs (98 to 99 atoms): 553 to 2,252 s each on 16 vCPUs (AMD EPYC, Intel Xeon).", "r²SCAN response to a field in VASP, 4 runs (98 to 99 atoms): 1,634 to 2,855 s each on 16 vCPUs (AMD EPYC).", "r²SCAN response to a field in VASP (again, by damped steps, as the Born charges had missed their sum rule), 4 runs (98 to 99 atoms): 1,757 to 3,657 s each on 16 vCPUs (AMD EPYC, Intel Xeon).", "r²SCAN+rVV10 force constants in VASP, 4 runs (98 to 99 atoms): 423 to 802 s each on 16 vCPUs (AMD EPYC, Intel Xeon).", "r²SCAN+rVV10 elastic constants in VASP, 5 runs (98 to 99 atoms): 866 to 1,180 s each on 16 vCPUs (AMD EPYC, Intel Xeon).", "HSE06 levels in VASP, 4 runs (98 to 99 atoms): 239 to 331 s each on 16 vCPUs (AMD EPYC).", "r²SCAN optical spectrum in VASP, 4 runs (98 to 99 atoms): 619 to 1,103 s each on 16 vCPUs (AMD EPYC, Intel Xeon).", "r²SCAN+rVV10 elastic constants in VASP, with no result: 883 s on 16 vCPUs (Intel Xeon)."]}